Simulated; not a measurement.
{"formula": "Ba2(O2)F6", "space_group": "P-1", "property": "Bader charges", "method": {"name": "r²SCAN, with Bader's analysis of the density", "program": "our DFT code", "known_error": "In our tests on over 100 crystals, our DFT code's and VASP's mean charges of an element differed by 0.01 e in the median, and by about 0.3 e at most, in perchlorates, where our DFT code's match a calculation with all the electrons."}, "notes": ["Sites are numbered by element in the order of the structure's list, and are given only where an element's atoms differ by 0.05 e or more.", "A Bader charge is not an oxidation state: in a salt it's usually smaller, and in an alloy it also counts how the atoms share the space.", "Our own script averages the atoms' charges, and gives any maximum of the density on a bond between two like atoms of a non-metal or metalloid to those atoms.", "The remaining notes are on the crystal's structure and ground state.", "Where the moments lie on non-metals, the gap in r²SCAN can be far narrower than a hybrid functional's.", "r²SCAN can choose the wrong magnetic order, or give one to a crystal that really has none."], "structure": {"cell": {"a": 4.629, "b": 5.066, "c": 8.08, "alpha": 72.51, "beta": 73.48, "gamma": 89.37}, "sites": [["Ba", "2i", 0.1741, 0.1384, 0.1512], ["O", "2i", 0.4969, 0.5117, 0.5693], ["F", "2i", 0.0119, 0.1971, 0.489], ["F", "2i", 0.2345, 0.6777, 0.0337], ["F", "2i", 0.3559, 0.1521, 0.7829]], "relaxed_in": "r²SCAN", "starting_structure": "a calculated one from the Alexandria database"}, "values": {"mean_charges_e": {"Ba": 1.73, "O": 0.21, "F": -0.65}, "charges_of_unlike_sites_e": {"F1": -0.44, "F2": -0.84, "F3": -0.67}, "mean_basin_volumes_Å3": {"Ba": 24.4, "O": 12.5, "F": 15.9}}, "ground_state": {"method": "r²SCAN", "program": "our DFT code", "energy_above_hull_meV_per_atom": 71, "magnetic_order": "antiferromagnetic"}, "notes_on_the_results": {"notes": ["The basins leave out 2% of the cell, where the density is under 0.001 electrons per bohr³.", "The remaining notes are on the crystal's structure and ground state.", "The crystal's relaxation began in space group C2/m with 10 atoms in the primitive cell, and didn't keep that symmetry."]}, "run_times": {"this_property": ["Our DFT code, r²SCAN single point with Bader charges (20 atoms, 128 k-points, spin-polarised): 32 s on 16 vCPUs (AMD EPYC)."]}}